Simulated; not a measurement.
{"formula": "Y4AsPS2", "space_group": "P2/m", "property": "relaxed structure and formation energy", "method": {"name": "r²SCAN", "program": "dft", "known_error": "On compounds other than oxides and halides in our tests, it missed measured formation enthalpies by 0.06 eV per atom and volumes by 1.6% on average. Its competing phases and elements may have used any of our builds. Put on one zero, their energies agreed within 0.13 meV per atom in nine of ten, but about one magnetic run in fifty ended in another state."}, "notes": ["A learned potential took the relaxation's first steps, and DFT finished it. No distortion of lower symmetry was looked for, except any that an order of spins or orbitals brings, so the crystal may be unstable against one.", "The hull is built from a list of measured and predicted phases of these elements, in the same method. Most of those were relaxed by a learned potential and then loosely by DFT, which in a few left the potential's cell as it was.", "In our tests the cohesive energies of 22 transition metals missed by 0.4 eV per atom on average, and a compound carries its elements' errors in proportion.", "The states at the Fermi level are averaged over about 0.1 eV.", "A label such as Y1 counts that element's sites, in the structure's order.", "The formation energy is relative to hcp Y (ferromagnetic in r²SCAN, unlike the real metal; the moments lower that metal by about 40 meV per Y atom), black As (not its usual form), black P (measured enthalpies usually start from red P or else from white P, which lies higher) and orthorhombic S₈.", "Our list of phases has no other structure of this formula, so none was compared."], "structure": {"cell": {"a": 6.894, "b": 3.996, "c": 6.933, "beta": 109.5}, "sites": [["Y", "2m", 0.2439, 0, 0.7432], ["Y", "2n", 0.2473, 0.5, 0.254], ["As", "1a", 0, 0, 0], ["P", "1f", 0, 0.5, 0.5], ["S", "1e", 0.5, 0.5, 0], ["S", "1g", 0.5, 0, 0.5]], "relaxed_in": "r²SCAN", "before_relaxation": {"source": "a calculated one from the Alexandria database", "space_group": "P2/m", "cell": {"a": 6.914, "b": 4.005, "c": 6.945, "beta": 109.6}, "sites": [["Y", "2m", 0.2441, 0, 0.7426], ["Y", "2n", 0.2482, 0.5, 0.2551], ["As", "1a", 0, 0, 0], ["P", "1f", 0, 0.5, 0.5], ["S", "1e", 0.5, 0.5, 0], ["S", "1g", 0.5, 0, 0.5]]}}, "values": {"formation_energy_eV_per_atom": -2.105, "energy_above_hull_meV_per_atom": 7, "cohesive_energy_eV_per_atom": 5.69, "band_gap_eV": 0.0, "states_at_fermi_level_per_eV_per_atom": 0.32, "unenhanced_sommerfeld_coefficient_mJ_per_K2_per_mol_of_atoms": 0.76, "density_g_per_cm3": 4.85, "volume_Å3_per_atom": 22.51, "magnetic_order": "none", "dimensions_of_bonding": 3, "is_polar": false, "nearest_neighbours_Å": {"Y–P": 2.78, "Y–S": 2.82, "Y–As": 2.83}, "neighbours": {"Y1": "2 P at 2.79 Å, 3 S (1 at 2.82 and 2 at 2.86 Å) and 1 As at 2.83 Å [YP₂S₃As octahedron]", "Y2": "1 P at 2.78 Å, 3 S (2 at 2.82 and 1 at 2.86 Å) and 2 As at 2.83 Å [YPS₃As₂ octahedron]", "As": "6 Y at 2.83 Å", "P": "6 Y (2 at 2.78 and 4 at 2.79 Å)", "S1": "6 Y at 2.86 Å", "S2": "6 Y at 2.82 Å"}, "shortest_distances_of_other_pairs_Å": {"Y–Y": 3.89}, "lowest_mixture_of_other_formulas": [{"formula": "Y3As2S", "space_group": "Immm", "share_of_atoms": 0.375, "formation_energy_eV_per_atom": -2.009, "structure_is_from": "Alexandria"}, {"formula": "Y3PS2", "space_group": "Immm", "share_of_atoms": 0.375, "formation_energy_eV_per_atom": -2.194, "structure_is_from": "Alexandria"}, {"formula": "Y2PS", "space_group": "R-3m", "share_of_atoms": 0.25, "formation_energy_eV_per_atom": -2.142, "structure_is_from": "the Materials Project"}], "energy_above_that_mixture_meV_per_atom": 7}, "notes_on_the_results": {"notes": ["Through its 1 As, 2 P and 3 S, Y1 shares edges with 12 Y, and corners with 6 Y (Y–P/S/As–Y 180°). Through its 2 As, 1 P and 3 S, Y2 shares edges with 12 Y, and corners with 6 Y (Y–P/S/As–Y 180°).", "No lower state came from starting with parallel spins."]}, "run_times": {"relaxation_and_ground_state": ["The learned potential PET-MAD, first guess at the structure, which DFT may not use (8 atoms): 16 s on 4 vCPUs (AMD EPYC).", "r²SCAN single point, 4 runs (8 atoms): from 15 s (200 k-points, light settings) to 24 s (200 k-points, spin-polarised, light settings) on 4 vCPUs (AMD EPYC), summing to 71 s.", "r²SCAN single point (8 atoms, 490 k-points): 9 s on 16 vCPUs (AMD EPYC).", "r²SCAN relaxation (8 atoms, 240 k-points, 5 steps): 9 s on 16 vCPUs (AMD EPYC).", "r²SCAN single point with band energies (8 atoms, 250 k-points, bands at 366 k-points): 11 s on 16 vCPUs (AMD EPYC).", "Together these used 14 vCPU-minutes."]}}